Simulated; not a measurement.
{"film": "amorphous SiOCN with 11% H", "guest": "Zr", "method": "Plane-wave PAW DFT in our DFT code, at Γ, in fixed periodic cells with one added atom of the guest. Many starts were proposed by a learned potential, and r²SCAN found every structure here, with a cutoff of 330 eV, coarse grids and a held total spin. Energies are single points at those structures, with a free spin and the program's search for lower electronic states, in r²SCAN, r²SCAN+rVV10 and PBEsol at 570 eV, and in HSE06 and DD-PBE0 at 510 eV. (The cutoffs are smooth, and the program's warnings quote their upper ends, 10% higher.) Another method may prefer another site, spin or path than r²SCAN's. DD-PBE0 is PBE0 with 1/ε∞ of exact exchange, here 0.36. A full shell with a wide gap was tested for a magnetic state only in r²SCAN. There is no spin–orbit coupling, and no thermal or zero-point term. A cell's highest filled and lowest empty Kohn–Sham levels are given where they lie at the guest, shifted for its images, which can put them outside the gap.", "cells": "The film is modelled by 5 periodic cells, with no surface, which were chosen from 12 for a low energy and a wide gap. Each was built from chosen groups, with no dangling bond, by Wooten, Winer and Weaire's bond switching on our own rough springs, at a chosen 2.25 g/cm³, so its chemistry is assumed, and a deposited film has more defects. The learned potential PET-MAD-S 1.6 then relaxed each, with or without a brief anneal, and kept whichever of 40 or more local disturbances lowered it, and r²SCAN+rVV10 relaxed it to zero stress. This record uses 3 of them.", "check_against_measurements": "We found no measured energy of solution or charge level to check these against. Ten ions' bonds in silica, two silicate glasses and As₂Se₃ were a mean of 3.7% from those in X-ray absorption, and mostly too long, which missed our mark of 3%. The measured ions have compensating charges nearby, which these lack, and six are in a glass of another composition.", "known_errors": "Cells scatter by a median 0.14 eV, and in 10 trials another seed's first search moved the stablest energy by a mean of 0.15 eV (each about 6% of a typical one), and at worst by 0.65 eV. In cells four times as large, 9 energies at charge +1 moved by a mean of 0.02 eV (about 1%), 16 at +2 by 0.10 eV (2%), and 10 at higher charges by 0.25 eV (5%), and at worst by 0.53 eV. About a tenth of charged sites have a potential that is centred away from the guest, and can be further off. VASP's r²SCAN, at the same structures, differed from 21 energies of solution by a mean of 0.04 eV (1.5%). A search twice as hard found a site over 0.1 eV lower for 16 of 81 charges, and ended that much higher for 3. Real films have rarer and deeper sites, and other defects, than a few small cells do, and their density may differ.", "film_alone": {"atoms_in_a_cell": {"Si": 40, "O": 40, "N": 18, "C": 10, "H": 14}, "density_g_per_cm3": 2.35, "r²SCAN_permittivity_at_Γ_as_a_median_of_three_cells": {"static": 4.79, "optical": 2.75}, "gap_at_Γ_eV": {"r²SCAN": 4.75, "r²SCAN+rVV10": 4.66, "PBEsol": 4.15, "HSE06": 5.63, "DD-PBE0": 7.36}}, "definitions": "An energy of solution is that of moving one atom from its own crystal (hcp Zr, relaxed in each semilocal method on a dense mesh), or from the vacuum, to the lowest site found in a cell. Any electrons go to or from the middle of that method's gap. A real contact sets another Fermi level, and each eV higher adds the charge × 1 eV, so a negative energy needn't mean that the metal dissolves. A charge is the whole cell's, and needn't be the guest's oxidation state. Its images are corrected by Kumagai and Oba's scheme. Charges from 0 to +3 were tried. A learned potential relaxed over 100 starts in a cell, in its voids and its bonds, and at each charge r²SCAN relaxed the lowest few and some others. In cell 2 r²SCAN also started from low sites found there for Hf. The guest replaces no atom, so a slow reaction with the film could end lower. A charge has values only if r²SCAN leaves no loose electron, hole or spin in the film in at least half of the cells, though the film's own bonds may take up or give a pair of electrons. A level under 0 or over the gap lies in a band. Two of the film's atoms count as bonded up to 0.33 Å over their covalent radii's sum, unless both are Si, Ge, B or P and they share two or more N, O or C neighbours. A bond is listed as broken or made only if their distance also changes by over 0.5 Å, and a metal's contacts with metals, Si or Ge aren't listed.", "stablest_charge_at_mid-gap": {"r²SCAN": "0", "r²SCAN+rVV10": "0", "PBEsol": "0", "HSE06": "0", "DD-PBE0": "0"}, "its_mean_energy_of_solution_eV": {"from_its_crystal": {"r²SCAN+rVV10": -0.19, "PBEsol": 0.33}, "from_the_free_atom": {"r²SCAN": -5.75, "r²SCAN+rVV10": -6.15, "PBEsol": -6.46, "HSE06": -5.54, "DD-PBE0": -5.45}}, "references'_moments_μB": {"the_free_atom": 4.0}, "mean_charge_levels_over_the_valence_edge_eV": {"r²SCAN": {"+3/+2": -0.29, "+2/+1": 1.45, "+1/0": 1.84}, "r²SCAN+rVV10": {"+3/+2": -0.24, "+2/+1": 1.46, "+1/0": 1.83}, "PBEsol": {"+3/+2": -0.42, "+2/+1": 1.38, "+1/0": 1.64}, "HSE06": {"+3/+2": 0.32, "+2/+1": 2.17, "+1/0": 2.55}, "DD-PBE0": {"+3/+2": 1.28, "+2/+1": 3.12, "+1/0": 3.57}}, "methods_agree_on": {"the_stablest_charge": true, "the_sign_from_its_crystal": false, "the_sign_from_the_free_atom": true}, "by_charge": {"0": {"mean_from_its_crystal_eV": {"r²SCAN+rVV10": -0.19, "PBEsol": 0.33}, "mean_from_the_free_atom_eV": {"r²SCAN": -5.75, "r²SCAN+rVV10": -6.15, "PBEsol": -6.46, "HSE06": -5.54, "DD-PBE0": -5.45}, "r²SCAN_lowest_sites": {"cell 1": {"from_its_crystal_eV": -0.61, "film's_bonds_changed": {"broken": {"Si–O": 1, "N–H": 2, "C–H": 1}, "made": {"Si–H": 1, "N–H": 1}}, "neighbours_Å": "H 1.86, O 1.92, N 2.17, C 2.28, O 2.66, O 2.92", "guest's_Bader_charge_e": 2.41, "cell's_moment_μB": 0, "lowest_empty_level": {"over_the_film's_valence_edge_eV": 3.71, "share_on_the_guest": 0.54}, "atoms_within_3.6_Å_of_the_guest_xyz": "H -0.49 0.65 -1.67; O 1.81 0.43 0.46; N -0.88 1.57 1.20; C 0.19 -2.16 -0.69; O -0.33 -1.77 1.97; H -0.80 -2.61 -0.84; H -0.57 2.29 -1.66; O 1.80 -0.58 -2.22; Si 0.50 -2.85 0.98; Si -0.20 3.06 0.54; Si 1.14 -2.10 -2.28; Si 2.65 1.61 1.22; N -0.56 3.21 -1.18; Si -1.95 1.37 2.55; O -3.27 -0.87 -1.05"}, "cell 2": {"film's_bonds_changed": {"broken": {"Si–O": 1, "N–H": 1}, "made": {"Si–Si": 1}}, "neighbours_Å": "H 1.85, O 1.94, N 2.04, O 2.32, O 2.58, N 2.58", "guest's_Bader_charge_e": 2.35, "cell's_moment_μB": 0, "lowest_empty_level": {"over_the_film's_valence_edge_eV": 3.87, "share_on_the_guest": 0.57}, "atoms_within_3.6_Å_of_the_guest_xyz": "H 0.88 1.20 -1.11; O -1.52 -0.13 -1.19; N 0.39 -1.70 -1.05; O 1.25 -1.49 1.26; O -0.51 1.11 2.27; N 1.90 0.99 1.44; Si -1.09 -1.47 -2.16; Si 1.01 -2.73 0.15; H 2.62 1.48 0.92; Si 2.30 -0.58 2.12; Si 0.89 1.99 2.47; H 2.25 1.56 -2.16; O -2.57 -0.20 2.50"}, "cell 3": {"from_its_crystal_eV": -0.23, "film's_bonds_changed": {"broken": {"Si–O": 3}}, "neighbours_Å": "O 1.96, O 1.98, O 2.05, O 2.41, Si 2.61", "guest's_Bader_charge_e": 2.37, "cell's_moment_μB": 2.0, "guest's_Hirshfeld_moment_μB": 0.42, "highest_filled_level": {"over_the_film's_valence_edge_eV": 1.95, "share_on_the_guest": 0.18}, "lowest_empty_level": {"over_the_film's_valence_edge_eV": 3.42, "share_on_the_guest": 0.25}, "atoms_within_3.6_Å_of_the_guest_xyz": "O -1.83 0.62 -0.28; O -0.05 -0.91 1.76; O 0.39 1.77 -0.97; O 2.04 1.08 0.72; Si 0.31 -2.20 -1.37; Si 1.63 2.41 -0.23; H -1.49 2.69 0.61; Si -2.75 0.80 -1.59; O -2.75 -1.60 0.88; Si -0.03 -2.29 2.59; O -2.08 -0.20 -2.76; N 3.20 -1.34 0.95"}}}, "+1": {"mean_from_its_crystal_eV": {"r²SCAN": 0.45, "r²SCAN+rVV10": 0.31, "PBEsol": 0.76}, "mean_from_the_free_atom_eV": {"r²SCAN": -5.22, "r²SCAN+rVV10": -5.65, "PBEsol": -6.03, "HSE06": -5.27, "DD-PBE0": -5.34}, "r²SCAN_lowest_sites": {"cell 1": {"from_its_crystal_eV": 0.6, "charge_correction_in_that_eV": 0.38, "film's_bonds_changed": {"broken": {"Si–O": 1, "N–H": 2, "C–H": 1}, "made": {"Si–H": 1, "N–H": 1, "C–H": 1}}, "neighbours_Å": "O 1.92, N 2.03, H 2.15, O 2.19, O 2.49", "guest's_Bader_charge_e": 2.04, "cell's_moment_μB": 1.0, "guest's_Hirshfeld_moment_μB": 0.71, "highest_filled_level": {"over_the_film's_valence_edge_eV": 1.24, "share_on_the_guest": 0.55}, "lowest_empty_level": {"over_the_film's_valence_edge_eV": 3.13, "share_on_the_guest": 0.45}, "atoms_within_3.6_Å_of_the_guest_xyz": "O 1.85 0.45 -0.29; N -0.74 1.84 0.41; H -0.16 -1.13 -1.82; O -0.14 -1.91 1.07; O -1.54 -0.12 1.95; C 0.37 -2.13 -1.72; Si -1.80 1.54 1.72; Si 0.75 -2.86 0.01; Si -0.94 -1.58 2.54; Si 0.04 3.15 -0.41; Si 2.83 1.63 0.33; H -0.48 -2.80 -1.92; H 2.44 0.56 2.53; H -0.19 2.37 -2.66"}, "cell 2": {"from_its_crystal_eV": 0.96, "charge_correction_in_that_eV": 0.36, "film's_bonds_changed": {"broken": {"Si–O": 1, "N–H": 1}}, "neighbours_Å": "H 1.83, O 1.97, N 2.09, O 2.30, O 2.47, N 2.52", "guest's_Bader_charge_e": 2.38, "cell's_moment_μB": 1.0, "guest's_Hirshfeld_moment_μB": 0.01, "atoms_within_3.6_Å_of_the_guest_xyz": "H 0.87 1.17 -1.11; O -1.42 -0.16 -1.36; N 0.51 -1.71 -1.08; O 1.23 -1.51 1.23; O -0.51 1.09 2.16; N 1.89 0.97 1.35; Si -0.79 -1.47 -2.18; Si 1.07 -2.77 0.12; H 2.62 1.45 0.83; Si 2.30 -0.60 2.05; Si 0.89 1.98 2.38; O -2.57 -0.21 2.36; H 2.24 1.57 -2.26"}, "cell 3": {"from_its_crystal_eV": -0.22, "charge_correction_in_that_eV": 0.36, "film's_bonds_changed": {"broken": {"Si–O": 3}, "made": {"Si–O": 1}}, "neighbours_Å": "O 1.95, O 1.97, O 2.04, O 2.33, Si 2.62", "guest's_Bader_charge_e": 2.46, "cell's_moment_μB": 1.0, "guest's_Hirshfeld_moment_μB": 0.16, "highest_filled_level": {"over_the_film's_valence_edge_eV": 1.14, "share_on_the_guest": 0.13}, "lowest_empty_level": {"over_the_film's_valence_edge_eV": 2.64, "share_on_the_guest": 0.37}, "atoms_within_3.6_Å_of_the_guest_xyz": "O -1.84 0.50 -0.37; O -0.09 -1.09 1.64; O 0.30 1.82 -0.87; O 2.00 0.97 0.68; Si -0.53 -1.31 -2.21; Si 1.63 2.38 -0.21; H -1.46 2.64 0.53; Si -2.85 0.69 -1.60; O -2.80 -1.74 0.83; O -2.07 -0.51 -2.78; Si -0.09 -2.43 2.54; H -1.58 2.23 2.25; N 3.11 -1.48 0.88"}}}, "+2": {"mean_from_its_crystal_eV": {"r²SCAN": 1.37, "r²SCAN+rVV10": 1.18, "PBEsol": 1.46}, "mean_from_the_free_atom_eV": {"r²SCAN": -4.3, "r²SCAN+rVV10": -4.78, "PBEsol": -5.33, "HSE06": -4.62, "DD-PBE0": -4.78}, "r²SCAN_lowest_sites": {"cell 1": {"from_its_crystal_eV": 1.69, "charge_correction_in_that_eV": 1.33, "film's_bonds_changed": {"broken": {"N–H": 1}}, "neighbours_Å": "H 1.81, N 2.05, O 2.14, O 2.21, O 2.26, N 2.53", "guest's_Bader_charge_e": 2.43, "cell's_moment_μB": 0, "lowest_empty_level": {"over_the_film's_valence_edge_eV": 1.98, "share_on_the_guest": 0.64}, "atoms_within_3.6_Å_of_the_guest_xyz": "H -0.06 1.52 -0.99; N 0.70 -1.50 -1.21; O 0.34 0.56 2.03; O -2.06 0.16 -0.79; O 1.96 -0.79 0.81; N -1.61 -1.57 1.15; H -1.48 -2.42 0.59; Si 2.20 -1.94 -0.46; Si -2.87 -0.55 0.50; Si 1.63 -0.59 2.44; Si 0.17 -1.44 -2.87; Si -0.75 0.91 3.34; N 0.22 0.22 -3.55"}, "cell 2": {"from_its_crystal_eV": 1.08, "charge_correction_in_that_eV": 1.08, "film's_bonds_changed": {"broken": {"Si–O": 1, "N–H": 1}, "made": {"Si–N": 1}}, "neighbours_Å": "H 1.83, O 1.97, N 2.11, O 2.29, O 2.45, N 2.51", "guest's_Bader_charge_e": 2.4, "cell's_moment_μB": 0, "lowest_empty_level": {"over_the_film's_valence_edge_eV": 2.25, "share_on_the_guest": 0.62}, "atoms_within_3.6_Å_of_the_guest_xyz": "H 0.91 1.12 -1.12; O -1.39 -0.13 -1.40; N 0.48 -1.75 -1.08; O 1.23 -1.51 1.21; O -0.51 1.08 2.14; N 1.88 0.97 1.35; Si -0.77 -1.45 -2.18; Si 1.07 -2.79 0.12; H 2.61 1.44 0.82; Si 2.28 -0.60 2.05; Si 0.89 1.98 2.37; O -2.57 -0.21 2.29; H 2.19 1.60 -2.28"}, "cell 3": {"from_its_crystal_eV": 1.35, "charge_correction_in_that_eV": 1.41, "film's_bonds_changed": {"broken": {"Si–O": 3}, "made": {"Si–O": 1}}, "neighbours_Å": "O 1.94, O 1.94, O 2.02, O 2.26, Si 2.77", "guest's_Bader_charge_e": 2.56, "cell's_moment_μB": 0, "lowest_empty_level": {"over_the_film's_valence_edge_eV": 0.63, "share_on_the_guest": 0.12}, "atoms_within_3.6_Å_of_the_guest_xyz": "O -0.17 -1.17 1.54; O -1.84 0.40 -0.48; O 0.31 1.73 -0.99; O 1.96 0.94 0.62; Si -0.65 -1.38 -2.31; Si 1.62 2.35 -0.30; H -1.51 2.60 0.44; Si -2.92 0.68 -1.63; O -2.85 -1.80 0.73; H -1.63 2.18 2.16; N 3.05 -1.52 0.81; Si -0.14 -2.50 2.49; Si 3.41 0.17 0.99; O -2.06 -0.61 -2.88"}}}, "+3": {"mean_from_its_crystal_eV": {"r²SCAN": 4.04, "r²SCAN+rVV10": 3.76, "PBEsol": 3.95}, "mean_from_the_free_atom_eV": {"r²SCAN": -1.63, "r²SCAN+rVV10": -2.2, "PBEsol": -2.84, "HSE06": -2.12, "DD-PBE0": -2.37}, "r²SCAN_lowest_sites": {"cell 1": {"from_its_crystal_eV": 4.69, "charge_correction_in_that_eV": 3.03, "film's_bonds_changed": "none", "neighbours_Å": "O 2.19, O 2.21, O 2.31, O 2.36, O 2.45, O 2.65, N 2.67", "guest's_Bader_charge_e": 2.2, "cell's_moment_μB": 1.0, "guest's_Hirshfeld_moment_μB": 0.83, "highest_filled_level": {"over_the_film's_valence_edge_eV": -0.64, "share_on_the_guest": 0.74}, "lowest_empty_level": {"over_the_film's_valence_edge_eV": 0.76, "share_on_the_guest": 0.71}, "atoms_within_3.6_Å_of_the_guest_xyz": "O -1.75 1.28 -0.33; O -1.31 -1.72 0.47; O 1.57 -0.31 -1.66; O -0.70 1.30 1.83; O -0.65 0.53 -2.30; O 0.89 2.49 -0.16; N 0.37 -0.90 2.49; H 2.79 0.50 1.15; Si -1.91 2.13 1.09; Si -0.64 -2.31 1.98; Si -1.72 1.75 -1.95; Si 0.85 0.50 -3.00; Si -0.54 0.42 3.24; Si 2.22 2.53 -1.16"}, "cell 2": {"from_its_crystal_eV": 3.88, "charge_correction_in_that_eV": 2.92, "film's_bonds_changed": "none", "neighbours_Å": "O 2.19, O 2.19, O 2.29, O 2.34, N 2.39, N 2.44, N 2.62", "guest's_Bader_charge_e": 2.14, "cell's_moment_μB": 1.0, "guest's_Hirshfeld_moment_μB": 0.7, "highest_filled_level": {"over_the_film's_valence_edge_eV": -0.98, "share_on_the_guest": 0.64}, "lowest_empty_level": {"over_the_film's_valence_edge_eV": 0.62, "share_on_the_guest": 0.69}, "atoms_within_3.6_Å_of_the_guest_xyz": "O 0.63 -1.57 1.39; O -1.42 1.08 -1.27; O 1.13 1.84 -0.76; O -2.11 -0.55 0.84; N 2.08 -0.54 -1.04; N 1.94 0.65 1.33; N -1.33 1.84 1.31; Si 1.11 -0.43 2.53; Si 1.76 0.94 -2.06; Si -1.95 0.47 2.22; Si 1.87 2.29 0.68; Si -2.23 2.10 -0.18; O 1.06 -2.98 -0.60; O 0.50 0.89 -3.06; Si 3.29 -0.11 0.35; Si -1.08 1.26 -2.92; C -0.52 0.00 3.34; Si 1.98 -2.20 -1.68; Si 1.18 -3.11 1.02"}, "cell 3": {"from_its_crystal_eV": 3.55, "charge_correction_in_that_eV": 2.93, "film's_bonds_changed": {"broken": {"Si–O": 1}}, "neighbours_Å": "O 1.86, O 2.23, N 2.23, O 2.35, O 2.37, N 2.49, N 2.74", "guest's_Bader_charge_e": 2.61, "cell's_moment_μB": 1.0, "guest's_Hirshfeld_moment_μB": 0.01, "lowest_empty_level": {"over_the_film's_valence_edge_eV": 0.15, "share_on_the_guest": 0.59}, "atoms_within_3.6_Å_of_the_guest_xyz": "O -1.28 -1.30 -0.35; O 1.44 -1.50 -0.80; N -0.45 0.88 -2.00; O -0.50 -0.76 2.17; O 0.89 1.77 1.30; N -1.52 1.50 1.27; H 0.30 1.57 -2.12; N 2.65 0.08 0.70; Si 2.54 -1.67 0.51; Si -1.72 0.32 2.56; H 3.11 0.54 -0.09; Si 2.20 1.05 2.03; Si -0.35 2.84 1.58; N 1.59 -2.26 1.80; Si -1.59 -2.92 -0.59; Si 0.85 -1.32 3.00; Si -0.35 -0.33 -3.46; Si -2.01 2.04 -2.05; Si 1.18 -2.54 -2.14"}}}}, "doubts": ["Some of these results are doubtful; see the notes after them."], "notes_on_the_results": {"doubts": ["No lower charge than the stablest was tried.", "At charge +1 in cell 2, in r²SCAN, r²SCAN+rVV10, PBEsol, HSE06 and DD-PBE0, much of the spin lies in the film, away from the guest."]}, "run_times": ["the guest's starting places, by geometry alone, 3 runs: 12 to 13 s each on 4 vCPUs (AMD EPYC 9755).", "relaxations with a learned potential, and not DFT, 24 runs (123 atoms): 4 to 26 s each on one shared H100.", "relaxations at each charge, in r²SCAN at the searches' cutoff, in our DFT code, 3 runs (123 atoms): 177 to 216 s each on one H100.", "relaxations at each charge, in r²SCAN at the searches' cutoff, in our DFT code, 5 runs (123 atoms): 142 to 1,014 s each on 4 vCPUs (AMD EPYC 9755).", "single points in r²SCAN, then r²SCAN+rVV10, then PBEsol, with the search for lower states, in our DFT code, 15 runs (122 to 123 atoms): 45 to 386 s each on 8 vCPUs (AMD EPYC, AMD EPYC 9755).", "single points in HSE06, then DD-PBE0, with the search for lower states, in our DFT code, 3 runs (122 atoms): 16 to 19 s each on one H200.", "relaxations of the film with the guest taken out, in r²SCAN at the searches' cutoff, in our DFT code, 4 runs (122 atoms): 334 to 1,061 s each on 4 vCPUs (AMD EPYC 9755).", "single points in r²SCAN, with the search for lower states, in our DFT code, 2 runs (122 atoms): 58 to 195 s each on 8 vCPUs (AMD EPYC 9755).", "single points in HSE06, then DD-PBE0, with the search for lower states, in our DFT code, 12 runs (123 atoms): 24 to 45 s each on one H100.", "the free atom in r²SCAN, in our DFT code (1 atoms): 1,480 s on 8 vCPUs (AMD EPYC 9755).", "the free atom in r²SCAN+rVV10, in our DFT code (1 atoms): 1,393 s on 8 vCPUs (AMD EPYC 9755).", "the free atom in PBEsol, in our DFT code (1 atoms): 1,204 s on 8 vCPUs (AMD EPYC 9755).", "the free atom in HSE06, in our DFT code (1 atoms): 2,988 s on 8 vCPUs (AMD EPYC 9755).", "the free atom in DD-PBE0, in our DFT code (1 atoms): 1,937 s on 8 vCPUs (AMD EPYC 9755).", "the guest's own crystal, relaxed in r²SCAN, in our DFT code (2 atoms): 22 s on 8 vCPUs (AMD EPYC 9755).", "the guest's own crystal, relaxed in r²SCAN+rVV10, in our DFT code (2 atoms): 23 s on 8 vCPUs (AMD EPYC 9755).", "the guest's own crystal, relaxed in PBEsol, in our DFT code (2 atoms): 19 s on 8 vCPUs (AMD EPYC 9755)."]}